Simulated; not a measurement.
{"formula": "KPdF5", "space_group": "C2/c", "property": "electric field gradients and quadrupole couplings", "method": {"name": "r²SCAN", "program": "dft", "known_error": "In our tests on 74 crystals, 83 quadrupole couplings of various elements lay typically 10% from the measured ones, and within 25% four times in five, though small ones can be far off."}, "notes": ["The gradients are for atoms at rest. Vzz is the tensor's principal value of largest size. A coupling is the size of eQVzz/h, for the isotope's tabulated quadrupole moment Q (Stone, IAEA, INDC(NDS)-0833, 2021). A site's number counts its element's sites in the structure's order."], "caution": "The crystal's structure or ground state is in some doubt; see the notes after the results.", "structure": {"cell": {"a": 8.913, "b": 10.49, "c": 6.747, "beta": 128.31}, "sites": [["K", "4e", 0, 0.1253, 0.25], ["Pd", "4c", 0.25, 0.25, 0], ["F", "4e", 0, 0.6729, 0.25], ["F", "8f", 0.149, 0.0917, 0.0075], ["F", "8f", 0.2392, 0.3044, 0.2608]], "relaxed_in": "r²SCAN", "starting_structure": "a calculated one from the Alexandria database"}, "values": {"sites": {"K": {"Vzz_1e21_V_per_m2": -1.15, "asymmetry": 0.53, "Vzz_axis": "along c", "isotope": "39K", "quadrupole_coupling_size_MHz": 1.68, "highest_NQR_line_MHz": 0.878}, "Pd": {"Vzz_1e21_V_per_m2": null}, "F1": {"Vzz_1e21_V_per_m2": 21.2, "asymmetry": 0.78}, "F2": {"Vzz_1e21_V_per_m2": 24.0, "asymmetry": 0.04}, "F3": {"Vzz_1e21_V_per_m2": 23.8, "asymmetry": 0.04}}}, "ground_state": {"method": "r²SCAN", "program": "dft", "energy_above_hull_meV_per_atom": 34, "magnetic_order": "none"}, "notes_on_the_results": {"notes": ["In 10²¹ V/m², Vzz comes out as +15.6 (asymmetry 0.11) at Pd. That isn't given as a value, since it's what is left of large parts that cancel, on which our codes have disagreed.", "The remaining notes are on the crystal's structure and ground state.", "The crystal lies 34 meV per atom above another structure of this formula, one built by analogy in space group P2_12_12_1.", "In our tests on compounds of Rh, Ir, Pd, Pt or Au with oxygen or a halogen, so narrow a gap in r²SCAN was typically 45 to 65% narrower than HSE06's, which may itself be too wide."]}, "run_times": {"this_property": ["r²SCAN single point with electric field gradients (14 atoms, 168 k-points): 7 s on 16 vCPUs (Intel Xeon)."]}}